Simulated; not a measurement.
{"formula": "Ba2MgH6", "space_group": "P-3m1", "property": "effective masses", "method": {"name": "r²SCAN without spin–orbit coupling or phonons, as the bare bands' conductivity masses, averaged over each edge's carriers at 300 K", "program": "The DFT code and BoltzTraP2 26.3.1", "known_error": "In our tests against HSE06 with spin–orbit coupling, r²SCAN's mean masses were 8% off for the electrons of 12 semiconductors and 13% off for the holes of nine, which were mostly too light."}, "notes": ["A carrier's mass is the harmonic mean over directions.", "The distance to the next band is the least at one k-point, among the states within 0.1 eV of the edge.", "Coordinates of k are in the reciprocal axes of the conventional cell.", "The remaining notes are on the crystal's structure and ground state.", "The gap in r²SCAN is typically 20 to 30% too narrow, by our tests."], "caution": "Some of these results are doubtful; see the notes after them.", "structure": {"cell": {"a": 5.694, "c": 4.519}, "sites": [["Ba", "2d", "1/3", "2/3", 0.2672], ["Mg", "1a", 0, 0, 0], ["H", "6i", 0.171, 0.829, 0.7751]], "relaxed_in": "r²SCAN", "starting_structure": "a calculated one from the Materials Project"}, "values": {"electron_mass_mₑ": 0.42, "electron_masses_by_direction_mₑ": {"in the ab plane": 0.8, "along c": 0.21}, "electron_density_of_states_mass_mₑ": 0.84, "effective_density_of_conduction_states_at_300_K_per_cm3": 1.9e+19, "conduction_bottom_at": "K", "distance_to_the_next_conduction_band_eV": 0.92, "hole_mass_mₑ": 1.0, "hole_masses_by_direction_mₑ": {"in the ab plane": 1.8, "along c": 0.58}, "hole_density_of_states_mass_mₑ": 4.0, "effective_density_of_valence_states_at_300_K_per_cm3": 2e+20, "valence_top_at": "near k = (0.3, 0, 0.04)", "distance_to_the_next_valence_band_eV": 0.0}, "ground_state": {"method": "r²SCAN", "program": "dft", "energy_above_hull_meV_per_atom": 0, "magnetic_order": "none"}, "notes_on_the_results": {"notes": ["HSE06 puts the conduction bottom at Γ, so the electrons' masses may differ from these."]}, "run_times": {"this_property": ["r²SCAN single point with band energies, 2 runs (9 atoms, 80 k-points): 5 s (bands at 1 k-point) and 8 s (bands at 62 k-points) on 4 vCPUs (AMD EPYC).", "r²SCAN single point with band energies, 5 runs (9 atoms, 80 k-points): from 4 s (bands at 204 k-points) to 8 s (bands at 320 k-points) on 16 vCPUs (AMD EPYC), summing to 31 s.", "BoltzTraP2, band interpolation and Boltzmann transport (9 atoms, 4 bands, 709 irreducible k-points): 45 s on 4 vCPUs (AMD EPYC).", "Together these used 12 vCPU-minutes."]}}